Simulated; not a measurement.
{"material": "amorphous Si₂₆As₁₄Ge₁₂Te₄₈", "nominal_atomic_percent": {"As": 14.0, "Ge": 12.0, "Si": 26.0, "Te": 48.0}, "how_its_cells_were_made": "A learned potential (a NEP) cooled 6 melts of about 100 atoms (starting temperature 1200 K) at 0.7 K/ps, under 0.3 GPa, and another, PET-MAD, annealed them. VASP, in r²SCAN+rVV10 without spin, then relaxed each glass's atoms and volume at 0 K. The melts were cooled under a load, which was chosen to bring six trial glasses near their measured densities. So fast a quench leaves more disorder than a real glass has, and the composition may really crystallise or unmix.", "cell": "Number 4 of 6. One cell's values scatter about the glass's.", "atoms_in_the_cell": {"As": 14, "Ge": 12, "Si": 26, "Te": 48}, "structure": {"method": "A learned potential's quench, last relaxed in r²SCAN+rVV10 by our DFT code.", "cubic_cell_side_angstrom": 14.747, "positions_angstrom": {"As": [[0.22, 13.09, 0.89], [13.12, 9.94, 8.9], [8.78, 5.59, 0.43], [7.25, 3.82, 14.32], [3.11, 11.5, 14.15], [13.71, 7.87, 7.69], [13.57, 10.59, 12.78], [5.72, 10.05, 11.84], [12.32, 7.15, 11.74], [2.08, 10.85, 10.3], [3.03, 7.82, 13.1], [14.61, 7.17, 10.86], [8.86, 13.34, 3.43], [7.91, 0.89, 10.0]], "Ge": [[12.89, 3.18, 3.94], [0.74, 11.91, 13.56], [8.87, 2.97, 10.92], [9.28, 8.41, 12.86], [1.39, 8.75, 4.2], [13.88, 11.02, 5.44], [10.93, 11.86, 2.73], [6.93, 8.01, 2.96], [12.41, 0.4, 3.14], [10.23, 6.32, 5.94], [14.7, 9.64, 10.82], [6.51, 11.05, 8.14]], "Si": [[10.96, 3.21, 9.73], [14.05, 1.06, 9.72], [0.54, 11.0, 2.0], [3.16, 4.36, 11.08], [7.23, 0.14, 0.17], [6.86, 4.18, 10.42], [5.79, 8.0, 10.67], [7.34, 13.09, 1.65], [4.57, 13.89, 7.73], [1.12, 12.83, 11.37], [12.83, 8.5, 13.64], [9.15, 2.76, 13.32], [5.72, 11.24, 4.31], [7.58, 1.85, 7.79], [3.3, 10.06, 12.27], [9.1, 4.74, 2.63], [1.95, 3.83, 3.54], [4.64, 2.62, 1.92], [6.89, 2.17, 1.25], [1.63, 1.2, 9.46], [0.91, 6.71, 12.94], [10.98, 1.43, 8.25], [7.24, 9.56, 13.71], [8.08, 11.43, 4.58], [11.46, 8.77, 10.18], [1.05, 2.06, 2.31]], "Te": [[3.4, 6.97, 10.51], [10.05, 14.22, 9.52], [5.46, 12.81, 9.89], [2.43, 9.52, 0.98], [2.12, 14.49, 7.44], [13.66, 2.91, 1.31], [9.88, 7.15, 8.98], [14.26, 6.96, 0.26], [4.61, 4.87, 0.77], [2.19, 3.6, 8.86], [13.29, 1.4, 7.34], [13.54, 13.48, 10.57], [8.78, 11.61, 6.99], [6.45, 8.42, 8.29], [4.1, 2.77, 4.39], [5.57, 14.34, 13.23], [11.87, 8.55, 5.95], [2.65, 0.12, 11.49], [9.6, 2.04, 6.28], [2.88, 1.13, 0.79], [4.94, 8.85, 4.42], [11.75, 5.2, 8.26], [1.57, 4.27, 13.05], [10.84, 8.86, 0.32], [6.3, 0.27, 6.29], [0.22, 0.35, 3.97], [11.98, 12.98, 5.01], [13.53, 9.49, 3.15], [9.56, 0.34, 13.89], [4.43, 11.58, 6.54], [12.94, 2.79, 11.26], [10.87, 4.46, 14.05], [11.37, 5.55, 3.45], [9.11, 9.24, 3.68], [1.63, 11.58, 4.21], [4.95, 12.73, 2.46], [7.24, 6.29, 11.75], [5.88, 8.16, 0.55], [6.58, 4.22, 7.92], [8.78, 2.26, 2.9], [1.29, 8.77, 6.89], [0.18, 4.69, 5.07], [7.15, 5.63, 3.97], [12.38, 13.49, 0.82], [9.88, 10.44, 11.17], [5.08, 2.82, 11.67], [2.52, 5.92, 2.27], [8.39, 11.54, 14.7]]}}, "density": {"method": "The volume that VASP's r²SCAN+rVV10 gave after the learned potential's quench.", "known_error": "It was about 4% under the measured density in 32 chalcogenide glasses and films.", "g_per_cm3": 4.54}, "thermal_conductivity": {"method": "Calculated by the harmonic theory of Allen and Feldman, in r²SCAN+rVV10 without spin, by our plane-wave PAW DFT code. That relaxed the cell's atoms again at its volume, to 0.003 eV/Å, and found its force constants by perturbation theory, at 300 eV and Γ. They were interpolated to 4×4×4 wavevectors. The long-ranged forces of the Born charges are left out in this cell, where the filled and empty levels at that k-point, which may be a defect's, lie within 0.5 eV, and the levels there are smeared by 0.05 eV. A mode's diffusivity sums its couplings to the others by the heat flux, and we gave that sum's delta function a Gaussian's standard deviation of 0.39 meV, which is four spacings of the lower half of the modes. The modes have Bose–Einstein statistics, and the structure is frozen at every temperature. Anharmonicity, the long free paths of sound waves, any electrons' heat and a film's interfaces are left out.", "known_error": "It usually reads low, and it failed its check on changes. For about 35 chalcogenide glasses and films at room temperature, it gave a median of about 0.75 of the measured value, and 0.6 to 1.15 for eight in ten. Most bulk selenides read about 0.7, as did Ge₂Sb₂Te₅, the best-measured film, while one laboratory's films and two Te-rich glasses mostly read high. It followed the changes among bulk Ge–Ga–Se glasses, but among like tellurides it did worse than assuming none. Other temperatures are unchecked, and many such glasses soften or crystallise below 600 K.", "at_300_k_w_per_m_k": 0.129, "along_x_y_and_z_at_300_k_w_per_m_k": [0.143, 0.126, 0.117], "by_temperature_w_per_m_k": {"100 K": 0.117, "150 K": 0.123, "200 K": 0.126, "250 K": 0.128, "300 K": 0.129, "400 K": 0.13, "500 K": 0.13, "600 K": 0.13}}, "run_times": ["r²SCAN+rVV10 relaxation, perturbation theory and Allen–Feldman sums in our DFT code (100 atoms): 929 s on 16 vCPUs (AMD EPYC)."]}